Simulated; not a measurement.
{"formula": "Sr3Ni4Cu2P6", "space_group": "Immm", "property": "relaxed structure and formation energy", "method": {"name": "r²SCAN", "program": "dft", "known_error": "On compounds other than oxides and halides in our tests, it missed measured formation enthalpies by 0.06 eV per atom and volumes by 1.6% on average. Its competing phases and elements may have used any of our builds. Put on one zero, their energies agreed within 0.13 meV per atom in nine of ten, but about one magnetic run in fifty ended in another state."}, "notes": ["A learned potential took the relaxation's first steps, and DFT finished it. No distortion of lower symmetry was looked for, except any that an order of spins or orbitals brings, so the crystal may be unstable against one.", "The hull is built from a list of measured and predicted phases of these elements, in the same method. Most of those were relaxed by a learned potential and then loosely by DFT, which in a few left the potential's cell as it was.", "In our tests the cohesive energies of 22 transition metals missed by 0.4 eV per atom on average, and a compound carries its elements' errors in proportion.", "The states at the Fermi level are averaged over about 0.1 eV.", "A label such as Sr1 counts that element's sites, in the structure's order.", "Our list of phases has no other structure of this formula, so none was compared."], "values": {"formation_energy_eV_per_atom": -0.775, "energy_above_hull_meV_per_atom": 45, "cohesive_energy_eV_per_atom": 4.25, "band_gap_eV": 0.0, "states_at_fermi_level_per_eV_per_atom": 0.5, "unenhanced_sommerfeld_coefficient_mJ_per_K2_per_mol_of_atoms": 1.17, "density_g_per_cm3": 5.41, "volume_Å3_per_atom": 16.58, "magnetic_order": "none", "dimensions_of_bonding": 3, "is_polar": false, "nearest_neighbours_Å": {"Ni–P": 2.25, "Cu–P": 2.31, "Sr–P": 3.13}, "neighbours": {"Sr1": "8 P at 3.27 Å [SrP₈ cube]", "Sr2": "8 P (4 at 3.13 and 4 at 3.16 Å) [distorted SrP₈ cube; 2 more P at 3.64 Å]", "Ni": "4 P (1 at 2.25, 2 at 2.26 and 1 at 2.30 Å) and 2 Cu at 2.70 Å [NiP₄, with angles of 97, 110 and 121°]", "Cu": "4 P (2 at 2.31 and 2 at 2.36 Å) and 4 Ni at 2.70 Å [CuP₄ tetrahedron, angles 106 to 119°]", "P1": "2 Ni at 2.30 Å, 1 P at 2.34 Å, 2 Cu at 2.36 Å and 4 Sr at 3.16 Å", "P2": "3 Ni (1 at 2.25 and 2 at 2.26 Å), 1 Cu at 2.31 Å and 4 Sr (2 at 3.13 and 2 at 3.27 Å)"}, "shortest_distances_of_other_pairs_Å": {"Ni–Ni": 2.99, "Sr–Ni": 3.23, "Sr–Cu": 3.29, "Sr–Sr": 3.75, "Cu–Cu": 3.94}, "lowest_mixture_of_other_formulas": [{"formula": "SrCuP", "space_group": "P6_3/mmc", "share_of_atoms": 0.4, "formation_energy_eV_per_atom": -0.958, "structure_is_from": "the Materials Project"}, {"formula": "SrNi9P5", "space_group": "P6_3/mmc", "share_of_atoms": 0.32, "formation_energy_eV_per_atom": -0.701, "structure_is_from": "the Materials Project"}, {"formula": "SrNi2P4", "space_group": "Fddd", "share_of_atoms": 0.261, "formation_energy_eV_per_atom": -0.732, "structure_is_from": "the Materials Project"}, {"formula": "Sr3P4", "space_group": "Fdd2", "share_of_atoms": 0.019, "formation_energy_eV_per_atom": -1.147, "structure_is_from": "the Materials Project"}], "energy_above_that_mixture_meV_per_atom": 45}, "structure": {"cell": {"a": 3.938, "b": 10.653, "c": 11.857}, "sites": [["Sr", "2a", 0, 0, 0], ["Sr", "4i", 0, 0, 0.3161], ["Ni", "8l", 0, 0.2615, 0.1559], ["Cu", "4h", 0, 0.2314, 0.5], ["P", "4g", 0, 0.39, 0], ["P", "8l", 0, 0.3412, 0.332]], "relaxed_in": "r²SCAN", "before_relaxation": {"source": "a calculated one, made by putting other elements into a structure from the Materials Project or the Crystallography Open Database and relaxing it with the learned potential PET-OMat", "space_group": "Immm", "cell": {"a": 3.946, "b": 10.757, "c": 11.861}, "sites": [["Sr", "2a", 0, 0, 0], ["Sr", "4i", 0, 0, 0.3136], ["Ni", "8l", 0, 0.2617, 0.1525], ["Cu", "4h", 0, 0.2284, 0.5], ["P", "4g", 0, 0.394, 0], ["P", "8l", 0, 0.3398, 0.3304]]}}, "notes_on_the_results": {"notes": ["Through its 8 P, Sr1 shares faces with 4 Sr, edges with 4 Sr, 4 Ni and 4 Cu, and corners with 16 Ni. Through its 8 P, Sr2 shares faces with 4 Sr, edges with 4 Sr, 6 Ni and 2 Cu, and corners with 8 Ni and 8 Cu. Through its 4 P, Ni shares edges with 4 Sr, 2 Ni and 2 Cu, and corners with 8 Sr, 3 Ni (Ni–P–Ni 107 to 121°) and 1 Cu. Through its 4 P, Cu shares edges with 4 Sr and 4 Ni, and corners with 8 Sr, 2 Ni and 2 Cu (Cu–P–Cu 113°).", "The formation energy is relative to fcc Sr (ferromagnetic in r²SCAN, unlike the real metal; the moments lower that metal by about 8 meV per Sr atom), ferromagnetic fcc Ni, fcc Cu and black P (measured enthalpies usually start from red P or else from white P, which lies higher).", "No lower state came from starting with parallel or opposed spins."]}, "run_times": {"relaxation_and_ground_state": ["The learned potential PET-OMat, first guess at the structure, which DFT may not use (15 atoms): 11 s on 4 vCPUs (AMD EPYC).", "r²SCAN single point, 13 runs: from 10 s (15 atoms, 135 k-points, light settings) to 7.0 min (30 atoms, 90 k-points, spin-polarised, light settings) on 4 vCPUs, summing to 13 min.", "r²SCAN relaxation (15 atoms, 160 k-points, 6 steps): 14 s on 16 vCPUs (AMD EPYC).", "r²SCAN relaxation (15 atoms, 375 k-points, 5 steps): 78 s on 4 vCPUs (Intel Xeon 6975P-C).", "r²SCAN single point with band energies (15 atoms, 192 k-points, bands at 166 k-points): 33 s on 16 vCPUs (Intel Xeon Platinum 8375C).", "Together these used 72 vCPU-minutes."]}}